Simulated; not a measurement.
{"formula": "Na3Pm2TmSe6", "space_group": "C2/m", "property": "band gap", "method": {"name": "HSE06, without phonons or spin–orbit coupling", "program": "our DFT code", "known_error": "In our tests on six semiconductors with 4f electrons in the core, HSE06's gap was narrower than the measured one, mostly an edge of absorption, by 0.35 eV on average and by up to 0.6."}, "notes": ["Real 4f levels can lie within the gap, and absorb light below it.", "Coordinates of k are in the reciprocal axes of the conventional cell.", "The remaining notes are on the crystal's structure and ground state.", "Pm and Tm are calculated as trivalent, with their 4f electrons held in the core, so those moments and levels are left out. Their PAW files are pslibrary's, regenerated with an added f projector that was set by agreement with VASP.", "Tm's empty 4f level may really lie below the conduction band, and narrow the gap."], "structure": {"cell": {"a": 7.209, "b": 12.487, "c": 7.281, "beta": 109.3}, "sites": [["Na", "2a", 0, 0, 0], ["Na", "4g", 0, 0.3317, 0], ["Pm", "4h", 0, 0.1664, 0.5], ["Tm", "2d", 0, 0.5, 0.5], ["Se", "4i", 0.2552, 0, 0.7353], ["Se", "8j", 0.2403, 0.3382, 0.7358]], "relaxed_in": "r²SCAN+rVV10", "starting_structure": "a calculated one from the Alexandria database"}, "values": {"band_gap_eV": 2.57, "gap_type": "indirect", "valence_top_at": "Γ", "conduction_bottom_at": "zone-boundary point k = (0, 1, 0)", "least_direct_gap_eV": 3.01, "least_direct_gap_at": "zone-boundary point k = (0.5, 0.5, −0.5)"}, "ground_state": {"method": "r²SCAN+rVV10", "program": "our DFT code", "energy_above_hull_meV_per_atom": 4, "band_gap_eV": 2.12, "magnetic_order_without_4f_moments": "none"}, "run_times": {"this_property": ["Our DFT code, HSE06 single point with band energies (12 atoms, 36 k-points, bands at 4 k-points): 2.4 min on 16 vCPUs (Intel Xeon)."]}}